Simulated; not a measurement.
{"formula": "Ti4Zn5Ga", "space_group": "C2/m", "property": "electric field gradients and quadrupole couplings", "method": {"name": "r²SCAN", "program": "dft", "known_error": "In our tests on 74 crystals, none a known magnet or with a U, 83 quadrupole couplings lay typically 10% from the measured ones, but small ones can be far off, and in four salts with nearly degenerate d orbitals Fe's Mössbauer splittings were mostly 1.6 to 3 times too large."}, "notes": ["The gradients are for atoms at rest. Vzz is the tensor's principal value of largest size. A coupling is the size of eQVzz/h, for the isotope's tabulated quadrupole moment Q (Stone, IAEA, INDC(NDS)-0833, 2021). A site's number counts its element's sites in the structure's order.", "The gradients are those of the magnetic state, whose order, uneven filling of the orbitals or slight distortion can give a site a gradient or an asymmetry that the structure's symmetry forbids. Where it makes a site's atoms differ, the largest is given. An NQR line leaves out the hyperfine field of that order, which would split it.", "The remaining notes are on the crystal's structure and ground state.", "r²SCAN can give a metal moments that are too large, or that the real one lacks, and can choose the wrong order."], "caution": "Some of these results are doubtful; see the notes after them.", "structure": {"cell": {"a": 14.275, "b": 3.899, "c": 5.599, "beta": 102.92}, "sites": [["Ti", "4i", 0.203, 0, 0.6083], ["Ti", "4i", 0.4004, 0, 0.2083], ["Zn", "2a", 0, 0, 0], ["Zn", "4i", 0.1982, 0, 0.0988], ["Zn", "4i", 0.3999, 0, 0.7073], ["Ga", "2c", 0, 0, 0.5]], "relaxed_in": "r²SCAN", "starting_structure": "a calculated one from the Alexandria database"}, "values": {"sites": {"Ti1": {"Vzz_1e21_V_per_m2": 2.0, "asymmetry": 0.16, "isotope": "49Ti", "quadrupole_coupling_size_MHz": 11.9, "highest_NQR_line_MHz": 2.55}, "Ti2": {"Vzz_1e21_V_per_m2": 0.71, "asymmetry": 0.28, "isotope": "49Ti", "quadrupole_coupling_size_MHz": 4.22, "highest_NQR_line_MHz": 0.898}, "Zn1": {"Vzz_1e21_V_per_m2": 3.64, "asymmetry": 0.63, "isotope": "67Zn", "quadrupole_coupling_size_MHz": 10.7, "highest_NQR_line_MHz": 3.02}, "Zn2": {"Vzz_1e21_V_per_m2": -4.56, "asymmetry": 0.49, "isotope": "67Zn", "quadrupole_coupling_size_MHz": 13.4, "highest_NQR_line_MHz": 3.86}, "Zn3": {"Vzz_1e21_V_per_m2": 4.25, "asymmetry": 0.58, "isotope": "67Zn", "quadrupole_coupling_size_MHz": 12.5, "highest_NQR_line_MHz": 3.56}, "Ga": {"Vzz_1e21_V_per_m2": 9.15, "asymmetry": 0.67, "Vzz_axis": "at 75° to its shortest bond (to Ti)", "isotope": "69Ga", "quadrupole_coupling_size_MHz": 37.8, "highest_NQR_line_MHz": 20.3}}}, "ground_state": {"method": "r²SCAN", "program": "dft", "energy_above_hull_meV_per_atom": 74, "magnetic_order": "antiferromagnetic"}, "notes_on_the_results": {"notes": ["By Löwdin's projections, Ga's p orbital along the axis of Vzz holds 1.00 electrons, and the two across it 1.08 each on average. These counts move charge from anions to cations, so they compare only between sites with like neighbours, and to about 0.03 electron. In our tests an imbalance of under 0.2 electron followed the gradient poorly.", "At Ti1, Ti2, Zn1, Zn2 and Zn3, a coarser mesh of k-points may change the gradient by up to a quarter, or by 0.04 × 10²¹ V/m² where it is small."]}, "run_times": {"this_property": ["r²SCAN single point with electric field gradients, 2 runs (20 atoms, spin-polarised): 39 s (324 k-points) and 90 s (750 k-points) on 16 vCPUs (AMD EPYC).", "r²SCAN single point (20 atoms, 324 k-points, spin-polarised): 57 s on 16 vCPUs (AMD EPYC).", "Together these used 50 vCPU-minutes."]}}